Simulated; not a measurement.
{"formula": "NaAg2AsCl6", "space_group": "R3", "property": "band gap", "method": {"name": "HSE06, without phonons or spin–orbit coupling, but for the values that name the coupling", "program": "dft"}, "notes": ["HSE06's band edges were sought on its k-mesh, at points where the ground state's bands lie at or near their edges, and where its own levels pointed to a narrower gap. So a place that symmetry doesn't fix is usually taken from those bands, and is only rough.", "The change that spin–orbit coupling makes to the gap is from HSE06 made self-consistent with it.", "Coordinates of k are in the reciprocal axes of the conventional cell."], "caution": "The crystal's structure or ground state is in some doubt; see the notes after the results.", "values": {"band_gap_eV": 4.12, "gap_type": "indirect", "valence_top_at": "zone-boundary point k = (0.5, 0, 0.5)", "conduction_bottom_at": "near k = (0, 0, 0.5)", "least_direct_gap_eV": 4.18, "least_direct_gap_at": "zone-boundary point k = (0.5, 0, 0.5)", "band_gap_with_spin_orbit_eV": 4.03, "valence_top_with_spin_orbit_at": "near k = (0.33, 0.33, 0)", "least_direct_gap_with_spin_orbit_eV": 4.1}, "structure": {"cell": {"a": 6.798, "c": 17.625}, "sites": [["Na", "3a", 0, 0, 0], ["Ag", "3a", 0, 0, 0.2013], ["Ag", "3a", 0, 0, 0.7286], ["As", "3a", 0, 0, 0.512], ["Cl", "9b", 0.0032, 0.711, 0.5941], ["Cl", "9b", 0.0349, 0.3377, 0.0977]], "relaxed_in": "r²SCAN+rVV10", "starting_structure": "a calculated one from the Alexandria database"}, "ground_state": {"method": "r²SCAN+rVV10", "program": "dft", "energy_above_hull_meV_per_atom": 62, "band_gap_eV": 3.16, "magnetic_order": "none"}, "notes_on_the_results": {"notes": ["The remaining notes are on the crystal's structure and ground state.", "The crystal's relaxation moved far from the starting structure."], "on_the_method": {"known_error": "In our tests on ten ionic halides to which it gave 4 to 6 eV, HSE06 was 1.1 to 2.6 eV narrower than the measured band gap."}}, "run_times": {"this_property": ["HSE06 single point with band energies, 2 runs (10 atoms, 3×3×3 k-mesh): 21 s (bands at 1 k-point) and 25 s (bands at 5 k-points) on 16 vCPUs (Intel Xeon).", "r²SCAN+SOC single point with band energies (10 atoms, 3×3×3 k-mesh, with a search for the band edges over many further k-points): 7 s on 16 vCPUs (Intel Xeon).", "HSE06+SOC single point with band energies, 2 runs (10 atoms, 3×3×3 k-mesh): 2.6 min (bands at 1 k-point) and 5.2 min (bands at 4 k-points) on 16 vCPUs (Intel Xeon).", "r²SCAN single point, 2 runs (10 atoms): 13 s (50 k-points) and 19 s (196 k-points) on 4 vCPUs (Intel Xeon).", "r²SCAN single point with band energies, 2 runs (10 atoms, 50 k-points): 13 s (bands at 17 k-points) and 19 s (bands at 40 k-points) on 4 vCPUs (Intel Xeon).", "Together these used 2.4 vCPU-hours."]}}